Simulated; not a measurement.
{"material": "In(101) on Ru-ended RuSi(111) (caesium chloride structure)", "family": "metal films on silicides and a germanide", "design": {"metal": "In(101)", "substrate": "RuSi(111):Ru"}, "interface": "In(101) on Ru-ended RuSi(111) (caesium chloride structure)", "metal_structure": "body-centred tetragonal", "model": "A clean film on a clean face, at 0 K. It is strained to a common cell with at least six of its atoms to a layer, and never to a smaller one or a multiple of that, even where the two lattices match, so it usually meets the face at many different sites. The work of adhesion is the work to part them, or twice the metal's surface energy if that is less. The contact angle follows from it by the Young–Dupré equation.", "method": "r²SCAN+rVV10 with PAW at 450 eV, in the DFT code. The learned potential PET-MAD searched for the face's reconstruction and the film's placing, and DFT relaxed the lowest that it found, with the ceramic's lower half held and the film's outer layers rigid. There is no dipole correction. Each material's crystal and surface energy, and an insulator's band edges, were calculated once beforehand, and aren't among this design's timed runs.", "check_against_measurements": {"summary": "No measurement of wetting was found for these crystals, so the values are unchecked. On insulating oxides and halides, the same method's changes were 0.73 J/m² off, against 0.84 for predicting none.", "properties": {}}, "known_limit": "The work to part is the strained film's, while the metal's surface energy is the unstrained one. The contact angle, the cap on the work of adhesion and any interface energy therefore mix the two, and may be biased where the strain changes the film's area by over 5%, as it does in this cell. The size of that bias wasn't calculated.", "warnings": ["This face's ending names its highest atoms, or an ionic crystal's highest cation, which needn't make up its whole outer plane."], "caution": "Some of these results are doubtful; see the notes after them.", "work_of_adhesion_J_per_m2": 1.03, "work_to_part_J_per_m2": 2.66, "work_to_part_before_sides_relax_J_per_m2": 2.91, "work_to_part_by_PET_MAD_J_per_m2": 2.23, "given_back_as_sides_relax_J_per_m2": {"film": 0.15, "ceramic": 0.1}, "contact_angle_degrees": 0, "metal_surface_energy_J_per_m2": 0.52, "ceramic_surface_energy_mean_of_both_faces_J_per_m2": 2.55, "first_layer_above_highest_ceramic_atom_angstrom": 1.78, "first_layer_to_nearest_ceramic_atom": {"In–Ru": {"least_angstrom": 2.69, "mean_angstrom": 2.79, "film_atoms": 13, "film_atoms_near_the_least": 13, "near_means_within_angstrom": 0.35}, "In–Si": {"least_angstrom": 2.75, "mean_angstrom": 3.02, "film_atoms": 13, "film_atoms_near_the_least": 12, "near_means_within_angstrom": 0.35}}, "in_the_top_angstrom_of_a_cell_of_the_bare_face": "1 Ru and 1 Si", "area_angstrom2": 117.2, "film_principal_strains": [0.0054, -0.0561], "angle_as_laid_between_film_shortest_in_plane_bond_and_face_shortest_repeat_degrees": 21.1, "k_mesh": [3, 2, 1], "crystals": ["RuSi is indexed in Pm-3m, with a = 2.908 Å, as DFT relaxed it. It started from the Materials Project's entry mp-381, which PET-MAD relaxed first."], "structure_relaxed_by_PET_MAD": {"cell_angstrom": [[-8.225, 0.0, 0.0], [4.113, -14.247, 0.0], [0.0, 0.0, 28.746]], "elements": ["Ru", "Ru", "Ru", "Ru", "Ru", "Ru", "Ru", "Ru", "Si", "Si", "Si", "Si", "Si", "Si", "Si", "Si", "Ru", "Ru", "Ru", "Ru", "Ru", "Ru", "Ru", "Ru", "Si", "Si", "Si", "Si", "Si", "Si", "Si", "Si", "Ru", "Ru", "Ru", "Ru", "Ru", "Ru", "Ru", "Ru", "Si", "Si", "Si", "Si", "Si", "Si", "Si", "Si", "Ru", "Ru", "Ru", "Ru", "Ru", "Ru", "Ru", "Ru", "Si", "Si", "Si", "Si", "Si", "Si", "Si", "Si", "Ru", "Ru", "Ru", "Ru", "Ru", "Ru", "Ru", "Ru", "Si", "Si", "Si", "Si", "Si", "Si", "Si", "Si", "In", "In", "In", "In", "In", "In", "In", "In", "In", "In", "In", "In", "In", "In", "In", "In", "In", "In", "In", "In", "In", "In", "In", "In", "In", "In", "In", "In", "In", "In", "In", "In", "In", "In", "In", "In", "In", "In", "In", "In", "In", "In", "In", "In", "In", "In", "In", "In", "In", "In", "In", "In"], "positions_angstrom": [[2.073, -13.016, 12.981], [0.016, -9.514, 12.894], [-2.052, -5.966, 12.947], [-2.039, -13.106, 12.854], [-4.161, -9.494, 12.892], [-6.205, -5.962, 12.883], [-0.043, -2.385, 12.892], [-4.054, -2.32, 12.878], [-2.06, -10.687, 12.17], [-4.097, -7.112, 12.146], [-6.178, -3.55, 12.184], [2.049, -10.706, 12.091], [-0.027, -7.139, 12.094], [-2.053, -3.613, 12.122], [-4.056, 0.041, 12.114], [-0.034, 0.012, 12.142], [0.008, -11.876, 11.216], [-2.06, -8.313, 11.232], [-4.111, -4.748, 11.254], [-4.107, -11.87, 11.227], [2.05, -8.314, 11.199], [-0.015, -4.758, 11.214], [-2.042, -1.169, 11.209], [-6.175, -1.2, 11.223], [2.064, -13.061, 10.533], [0.004, -9.493, 10.48], [-2.061, -5.938, 10.509], [-2.057, -13.067, 10.466], [-4.12, -9.496, 10.479], [-6.173, -5.945, 10.475], [0.004, -2.375, 10.478], [-4.115, -2.368, 10.48], [-2.055, -10.682, 9.603], [-4.106, -7.113, 9.597], [-6.164, -3.573, 9.606], [2.06, -10.694, 9.579], [-0.012, -7.124, 9.579], [-2.068, -3.56, 9.593], [-4.117, -0.0, 9.587], [0.007, 0.007, 9.586], [0.0, -11.872, 8.771], [-2.056, -8.311, 8.771], [-4.113, -4.749, 8.771], [-4.113, -11.872, 8.771], [2.056, -8.311, 8.771], [0.0, -4.749, 8.771], [-2.056, -1.187, 8.771], [-6.169, -1.187, 8.771], [2.056, -13.06, 7.965], [0.0, -9.498, 7.965], [-2.056, -5.936, 7.965], [-2.056, -13.06, 7.965], [-4.113, -9.498, 7.965], [-6.169, -5.936, 7.965], [0.0, -2.374, 7.965], [-4.113, -2.374, 7.965], [-2.056, -10.685, 7.002], [-4.112, -7.124, 7.002], [-6.169, -3.562, 7.002], [2.057, -10.685, 7.002], [0.0, -7.124, 7.002], [-2.056, -3.562, 7.002], [-4.112, -0.0, 7.002], [-8.225, -0.0, 7.002], [0.0, -11.873, 6.351], [-2.056, -8.311, 6.351], [-4.112, -4.749, 6.351], [-4.112, -11.873, 6.351], [2.057, -8.311, 6.351], [0.0, -4.749, 6.351], [-2.056, -1.188, 6.351], [-6.169, -1.188, 6.351], [2.057, -13.06, 5.5], [0.0, -9.498, 5.5], [-2.056, -5.936, 5.5], [-2.056, -13.06, 5.5], [-4.112, -9.498, 5.5], [-6.169, -5.936, 5.5], [0.0, -2.375, 5.5], [-4.112, -2.375, 5.5], [-4.747, -7.526, 14.879], [-7.695, -7.456, 14.773], [-6.196, -10.239, 14.842], [-10.31, -8.856, 14.502], [-8.686, -11.717, 14.57], [-4.668, -14.466, 14.978], [-2.073, -15.58, 14.285], [-3.731, -11.737, 14.469], [-7.687, -14.464, 14.885], [-6.114, -17.123, 14.835], [-3.485, -18.63, 14.691], [-0.211, -18.874, 14.264], [-10.208, -6.032, 15.729], [-10.767, -8.849, 17.589], [-5.477, -9.669, 17.724], [-2.933, -12.046, 17.436], [-8.294, -10.948, 17.588], [-5.811, -12.913, 17.818], [-3.249, -15.339, 17.612], [-0.916, -17.366, 16.835], [-8.696, -14.147, 17.705], [-6.222, -16.095, 17.696], [-3.561, -18.614, 17.75], [-1.006, -20.659, 17.678], [-6.699, -19.033, 18.15], [-7.982, -7.619, 17.777], [-11.836, -6.329, 20.546], [-6.457, -7.425, 20.546], [-3.926, -9.616, 20.546], [-9.305, -8.52, 20.546], [-6.774, -10.712, 20.546], [-4.243, -12.904, 20.546], [-1.712, -15.096, 20.546], [-9.621, -11.808, 20.546], [-7.09, -14.0, 20.546], [-4.559, -16.192, 20.546], [-2.028, -18.384, 20.546], [-7.406, -17.288, 20.546], [-4.876, -19.48, 20.546], [-4.593, -7.967, 23.246], [-7.44, -9.063, 23.246], [-4.909, -11.255, 23.246], [-10.288, -10.159, 23.246], [-7.757, -12.351, 23.246], [-5.226, -14.543, 23.246], [-2.695, -16.735, 23.246], [-2.378, -13.447, 23.246], [-8.073, -15.639, 23.246], [-5.542, -17.831, 23.246], [-3.011, -20.022, 23.246], [-0.164, -18.926, 23.246], [-9.971, -6.872, 23.246]]}, "structure_relaxed_by_DFT": {"cell_angstrom": [[-8.225, 0.0, 0.0], [4.113, -14.247, 0.0], [0.0, 0.0, 28.746]], "elements": ["Ru", "Ru", "Ru", "Ru", "Ru", "Ru", "Ru", "Ru", "Si", "Si", "Si", "Si", "Si", "Si", "Si", "Si", "Ru", "Ru", "Ru", "Ru", "Ru", "Ru", "Ru", "Ru", "Si", "Si", "Si", "Si", "Si", "Si", "Si", "Si", "Ru", "Ru", "Ru", "Ru", "Ru", "Ru", "Ru", "Ru", "Si", "Si", "Si", "Si", "Si", "Si", "Si", "Si", "Ru", "Ru", "Ru", "Ru", "Ru", "Ru", "Ru", "Ru", "Si", "Si", "Si", "Si", "Si", "Si", "Si", "Si", "Ru", "Ru", "Ru", "Ru", "Ru", "Ru", "Ru", "Ru", "Si", "Si", "Si", "Si", "Si", "Si", "Si", "Si", "In", "In", "In", "In", "In", "In", "In", "In", "In", "In", "In", "In", "In", "In", "In", "In", "In", "In", "In", "In", "In", "In", "In", "In", "In", "In", "In", "In", "In", "In", "In", "In", "In", "In", "In", "In", "In", "In", "In", "In", "In", "In", "In", "In", "In", "In", "In", "In", "In", "In", "In", "In"], "positions_angstrom": [[2.076, -13.018, 12.95], [0.009, -9.5, 12.881], [-2.061, -5.96, 12.928], [-2.05, -13.11, 12.823], [-4.144, -9.489, 12.888], [-6.188, -5.946, 12.868], [-0.03, -2.383, 12.881], [-4.07, -2.33, 12.857], [-2.06, -10.686, 12.162], [-4.104, -7.121, 12.128], [-6.174, -3.549, 12.174], [2.051, -10.694, 12.099], [-0.02, -7.127, 12.095], [-2.05, -3.598, 12.119], [-4.062, 0.032, 12.105], [-0.036, -0.0, 12.13], [0.014, -11.877, 11.216], [-2.06, -8.302, 11.216], [-4.102, -4.752, 11.237], [-4.112, -11.872, 11.22], [2.05, -8.312, 11.194], [-0.022, -4.761, 11.209], [-2.044, -1.164, 11.201], [-6.177, -1.205, 11.208], [2.064, -13.055, 10.491], [-0.002, -9.496, 10.465], [-2.063, -5.936, 10.473], [-2.056, -13.067, 10.443], [-4.116, -9.499, 10.469], [-6.173, -5.939, 10.462], [0.005, -2.376, 10.466], [-4.118, -2.371, 10.46], [-2.054, -10.683, 9.607], [-4.111, -7.117, 9.593], [-6.166, -3.581, 9.605], [2.06, -10.692, 9.585], [-0.007, -7.125, 9.581], [-2.065, -3.552, 9.595], [-4.118, -0.0, 9.588], [0.008, 0.007, 9.584], [0.0, -11.872, 8.771], [-2.056, -8.311, 8.771], [-4.113, -4.749, 8.771], [-4.113, -11.872, 8.771], [2.056, -8.311, 8.771], [0.0, -4.749, 8.771], [-2.056, -1.187, 8.771], [-6.169, -1.187, 8.771], [2.056, -13.06, 7.965], [0.0, -9.498, 7.965], [-2.056, -5.936, 7.965], [-2.056, -13.06, 7.965], [-4.113, -9.498, 7.965], [-6.169, -5.936, 7.965], [0.0, -2.374, 7.965], [-4.113, -2.374, 7.965], [-2.056, -10.685, 7.002], [-4.112, -7.124, 7.002], [-6.169, -3.562, 7.002], [2.057, -10.685, 7.002], [0.0, -7.124, 7.002], [-2.056, -3.562, 7.002], [-4.112, -0.0, 7.002], [-8.225, -0.0, 7.002], [0.0, -11.873, 6.351], [-2.056, -8.311, 6.351], [-4.112, -4.749, 6.351], [-4.112, -11.873, 6.351], [2.057, -8.311, 6.351], [0.0, -4.749, 6.351], [-2.056, -1.188, 6.351], [-6.169, -1.188, 6.351], [2.057, -13.06, 5.5], [0.0, -9.498, 5.5], [-2.056, -5.936, 5.5], [-2.056, -13.06, 5.5], [-4.112, -9.498, 5.5], [-6.169, -5.936, 5.5], [0.0, -2.375, 5.5], [-4.112, -2.375, 5.5], [-4.707, -7.501, 14.871], [-7.667, -7.46, 14.762], [-6.182, -10.187, 14.845], [-10.299, -8.88, 14.53], [-8.599, -11.76, 14.456], [-4.663, -14.476, 14.961], [-2.067, -15.568, 14.275], [-3.761, -11.768, 14.415], [-7.668, -14.487, 14.869], [-6.114, -17.117, 14.829], [-3.531, -18.662, 14.642], [-0.187, -18.875, 14.262], [-10.172, -6.068, 15.74], [-10.746, -8.904, 17.611], [-5.493, -9.63, 17.739], [-2.946, -12.077, 17.376], [-8.308, -10.944, 17.519], [-5.824, -12.865, 17.831], [-3.251, -15.378, 17.621], [-0.91, -17.343, 16.843], [-8.726, -14.1, 17.678], [-6.243, -16.022, 17.68], [-3.542, -18.667, 17.714], [-0.976, -20.633, 17.677], [-6.681, -18.98, 18.124], [-7.965, -7.645, 17.76], [-11.84, -6.338, 20.533], [-6.462, -7.434, 20.533], [-3.931, -9.626, 20.533], [-9.309, -8.53, 20.533], [-6.778, -10.722, 20.533], [-4.247, -12.914, 20.533], [-1.716, -15.106, 20.533], [-9.625, -11.818, 20.533], [-7.094, -14.01, 20.533], [-4.564, -16.202, 20.533], [-2.033, -18.393, 20.533], [-7.411, -17.298, 20.533], [-4.88, -19.489, 20.533], [-4.597, -7.977, 23.232], [-7.445, -9.073, 23.232], [-4.914, -11.265, 23.232], [-10.292, -10.169, 23.232], [-7.761, -12.361, 23.232], [-5.23, -14.552, 23.232], [-2.699, -16.744, 23.232], [-2.383, -13.457, 23.232], [-8.077, -15.648, 23.232], [-5.546, -17.84, 23.232], [-3.016, -20.032, 23.232], [-0.168, -18.936, 23.232], [-9.976, -6.881, 23.232]]}, "work_of_adhesion_is_capped": "The calculated work to part is larger than the metal's own work of cohesion, so the work of adhesion is the latter. The work to part is the interface's, and a margin of under about 0.1 J/m² doesn't settle which would break first.", "notes_on_the_results": {"warnings": ["The first layer's atoms have moved sideways against one another by 0.8 Å in rms, so that layer has turned or rearranged under the rest of the film, and the results are for that structure. In PET-MAD this placing takes 2.23 J/m² to part, against a median of 2.19 for all 16."]}, "run_times": ["search of a film's placings with PET-MAD (132 atoms): 138 s on 16 vCPUs (AMD EPYC).", "r²SCAN+rVV10 relaxation of a slab, 5 runs (52 to 132 atoms): 28 to 403 s each on 16 vCPUs (AMD EPYC)."]}